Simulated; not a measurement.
{"formula": "NbGe2", "space_group": "P6_222", "property": "dilute substitutional solute", "of": {"solute": "As"}, "method": {"name": "r²SCAN supercell, relaxed in a fixed cell and corrected for its strain", "program": "dft", "known_error": "In pure non-magnetic metals, plain r²SCAN missed 22 measured heats of solution by 0.13 eV on average and up to 0.5, 32 changes of volume by 0.6 Å³ and up to 3.8, with transition metals' the worst, and 18 bindings with a vacancy by 0.07 eV and up to 0.2, and all three heats at saturation were 0.3 to 0.7 eV too high; no compound was checked."}, "notes": ["One atom of As took the place of one of Ge or Nb in a supercell of 72 atoms that repeats every 10.0 Å, and the atoms were relaxed in the fixed cell. Each of two unlike sites was calculated."], "caution": "Some of these results are doubtful; see the notes after them.", "values": {"replaces": "Ge", "heat_of_solution_from_its_element_eV": -0.11, "chemical_potential_of_the_replaced_atom_for_that_heat_from_its_element_eV": -0.07, "heat_of_solution_at_saturation_eV": 0.56, "change_of_volume_Å3_per_solute_atom": 0.5}, "structure": {"cell": {"a": 4.979, "c": 6.776}, "sites": [["Nb", "3c", 0.5, 0, 0], ["Ge", "6i", 0.1633, 0.3266, 0]], "relaxed_in": "r²SCAN", "starting_structure": "a calculated one from the Materials Project"}, "ground_state": {"method": "r²SCAN", "program": "dft", "energy_above_hull_meV_per_atom": 0, "magnetic_order": "none"}, "notes_on_the_results": {"notes": ["Its heat of solution on Ge is −0.11 eV, counted from black As (space group Cmce, not its usual form), so dissolving it gives off heat. That is for the growth of the host that favours the solute most, with a chemical potential, counted from the element at 0 K, of −0.07 eV for Ge, in equilibrium with solid Nb₅Ge₃ from Alexandria. The heat would be 3.13 eV on Nb, in the growth that favours each. So those differences needn't be site preferences. The As prefers the site of Ge to that of Nb by 3.38 eV where the host is grown poorest in Ge, and the site of Ge to that of Nb by 3.17 eV where it is poorest in Nb. At saturation the heat on Ge is 0.56 eV, with chemical potentials, counted from the elements at 0 K, of −0.60 eV for As and 0.00 eV for Ge, in equilibrium with elemental Ge and solid NbAs from the Materials Project. The higher the heat at saturation, the less dissolves.", "With the As on Ge, relaxing moves the nearest atoms: 5 Ge by 0.04 Å outwards; 5 Nb by 0.03 Å inwards. The As ends 0.02 Å off the site, and as nearest neighbours has 5 Nb at 2.66 to 2.90 Å and 5 Ge at 2.70 to 2.95 Å. By the cell's stress and the host's bulk modulus, each atom of As would swell the crystal by 0.5 Å³, or 3% of a mean atom's volume. This state has no moments, and no run started with one on the solute.", "On Nb the As would change the volume by +8.9 Å³, ends 0.70 Å off the site, and has 7 Ge at 2.51 to 2.94 Å and 2 Nb at 2.91 Å.", "No site between the atoms was calculated. Each cell was relaxed again after the As had been pushed 0.3 Å off its place, so that no symmetry could hold it. That lowered the cell's energy by 0.43 eV for the lone As on Nb, and the results above are for that form. A lower form may still have been missed. Zero-point motion and the entropy of vibrations are left out."]}, "run_times": {"this_property": ["Choice of a supercell: 3 s on 16 vCPUs (AMD EPYC).", "r²SCAN single point, 3 runs (9 atoms, 1,440 k-points): 25 to 30 s each on 4 vCPUs (AMD EPYC), summing to 81 s.", "r²SCAN single point, 6 runs (72 atoms): from 63 s (18 k-points, spin-polarised) to 8.0 min (180 k-points) on 16 vCPUs (AMD EPYC), summing to 21 min.", "r²SCAN relaxation in a fixed cell, 7 runs (72 atoms, 18 k-points): from 41 s (5 steps) to 3.0 min (10 steps) on 16 vCPUs (AMD EPYC), summing to 9.4 min.", "Together these used 8.3 vCPU-hours.", "Its runs, timed or not, include those on the perfect crystal, but not any shared ones behind its elements' energies and its competing phases."]}}